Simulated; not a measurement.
{"film": "RhAl", "face": "RhAl(110)", "precursor": "Rh(CH2CHCH2)3", "co_reactants": ["Al(CH3)2Cl", "H2"], "about": "A calculated cycle of thermal atomic layer deposition (ALD), in growth on one face of the film itself, so it says nothing of nucleation on another material. Its values are calculated, and use a measurement only where they say so. The precursor and the process may never have been tried, and volatility wasn't calculated. * marks an adsorbed species, (g) a gas and (s) a solid. Formulas show which atoms are joined, and no multiple bonds.", "caveat": "In rev-vdW-DF2's tests of this slab with Cl, CO and an adatom, a finer k-mesh than the energies' moved an energy of adsorption by up to 0.04 eV (2.3%), a wider cell (where the site was the same) by 0.009 eV (0.5%), and more held layers by 0.06 eV (3.7%), where the percentages are of those energies' mean size.", "series": ["Thermal ALD on RhAl(110) with Al(CH3)2Cl and then H2, in which the metal's precursor changes", "Thermal ALD on RhAl(110) from Rh(CH2CHCH2)3, in which the co-reactant changes", "Thermal ALD from Rh(CH2CHCH2)3 and Al(CH3)2Cl and then H2, in which the film or its face changes"], "conditions": "Rh(CH2CHCH2)3 at 10 Pa for 2 s, then Al(CH3)2Cl at 100 Pa for 10 s, then H2 at 100 Pa for 10 s, each followed by 5 s in vacuum. Single Al(CH3)2Cl units are in equilibrium with larger molecules, which are taken to land as such units with no barrier.", "method": {"slab": "The slab was cut from the crystal at rev-vdW-DF2's lattice (a = 2.990 Å), and is 6.4 Å thick, with its lowest 50% of atoms held and Al and Rh outermost. In rev-vdW-DF2 it had the lowest surface energy of 8 endings of 5 low-index faces that aren't polar, each in its smallest cell, at chemical potentials midway between those of the film's equilibria with its two neighbouring solids.", "dft": "Plane-wave PAW DFT in our DFT code. Each adsorbed fragment and each step was calculated alone on a slab about 11 to 14 Å wide. Learned potentials proposed poses and paths, and rev-vdW-DF2 gave the structures and the adsorbates' harmonic vibrations. r²SCAN+rVV10, optB88-vdW and RPBE are single points on those. optB88-vdW is close kin to rev-vdW-DF2, so their agreement shows little. RPBE has no dispersion, and can leave a molecule unbound on those structures, which acts as a false barrier to its landing, so its kinetics means little for bulky precursors.", "network": "The steps were listed by rule: the loss of each ligand, the scissions of small fragments, chosen transfers of H and of ligands, and the ways to volatile products. A step outside that list may be faster. A metal complex or silane that any of our cycles doses is taken only in the pose in which it lands, even where a step makes it on the face. Some have a form that is lower by 0.2 to about 2 eV, so such a step can be far too slow. A larger ligand breaks down only by the one or two routes that a rough search with the learned potential PET-MAD found easiest, and takes H in one order. That choice matters: for one Ru precursor, adding other cycles' carbon fragments cut the growth 7 to 600 times, and the precursor's own deposition thousands of times. The co-reactant by itself runs on all this cycle's steps, which depend on the precursor's ligands, so its own deposit, and whether growth counts as self-limited, can differ greatly between cycles on one face.", "rates": "Harmonic transition-state theory, on the adsorbates' own modes less a saddle's lowest, with those under 50 cm⁻¹ raised to that, and ideal gases with their full entropy. There's no tunnelling, and equivalent paths count once. Diffusion and a molecule's landing in its adsorbed state are assumed to have no barrier. An atom joins or leaves a solid, with no barrier, as a bare adatom. On a flat face a lone one usually lies well above the solid, so the last ligand may leave more easily at a real step or island. A metal atom can also do so with one of the face's O, as at a kink, and in a further run with one halogen. Either can give etching, which may or may not be real. Where DFT's layers of a compound film's own elements, or of Al or Zn, gather into islands, atoms also pass straight between those and the solids, which can speed etching as well as growth, though a step's values are a lone adatom's. Other atoms first have to leave theirs.", "simulation": "Our own mean-field rate equations, with 15 sites a nm² and nothing fitted to measurements, ran from the clean face for up to 100 cycles. Residues can go on building up for thousands, so even a growth that isn't marked as still changing may later fall, or stop. By-products never return, one with a metal, Si or B but no C or H leaves no faster than its vapour pressure in that functional allows (where it isn't also a reactant, and the calculated solids and 100 Pa of O2 can make it up; RPBE's is often many powers of ten above the others', and can give false etching), and the face keeps its structure. In a cycle, residues stay on top and block the face, and a solid that their chemical potentials favour is only noted. The precursor was also run by itself, on the steps that all its cycles on this face share, and once more with its metal's carbides, nitrides, oxides and phosphides free to grow and one atomic layer of the film within reach. Any carbon of its own can also become graphite, with no barrier, in a third such run, and in no other. In those three its own O, and its N except on a nitride, are crowded as its other fragments are. No other solid has a surface of its own, so the model can miss the growth of an oxide that ends a real window. The cycles ended sooner only where they repeated exactly, or were very slow to integrate. Any others are marked as still changing if their deposit varied by over 5% plus 0.005 atoms a nm² in the last 30, unless they swing. A swing's mean can depend on the time steps. The metal and each calculated compound of the film's two elements can grow, with no barrier to nucleation or to mixing, though a bare metal atom reaches a compound only through its pure solid, and one atomic layer of the earlier film can react in each cycle, or in the whole of a reactant's run by itself. Many windows rest on that depth. Bare foreign adatoms that are under 1e-20 a site name no solid, unless the face also holds islands of them, or bare carbon chains. A gas whose solids weren't calculated is assumed to have another halide's vapour pressure: RhCl3 takes RhI3's. In rev-vdW-DF2 at 300 °C, 37 pairs of one metal's like chlorides, bromides and iodides, of which at least one was under 100 Pa, differed by a mean 0.8 powers of ten (6% of the free energy of vaporisation), and Mo's and Rh's fluorides by up to 4.", "crowding": "A fragment's binding weakens as in DFT's layers of it, or of one with the same two or more atoms other than H, and steeply beyond the densest, which a small cell can make too sharp for a large ligand. Any other, and NH3, is raised by the layer's spreading pressure times its van der Waals footprint, and if it's volatile by at most its binding. Any attraction in DFT's layers is left out, unless single atoms gather into islands. A gas with a calculated vapour pressure counts as volatile above 1e-4 Pa, a sharp switch that can itself start or stop the growth. Only this cycle's own layers lend their curves, so another cycle on this face may crowd the same fragment differently. A molecule that may lie on top of the layer takes almost no room, so one that evaporates slowly can pile up past a layer. A metal complex's saddle is raised as its reactants are, and any other by the mean of its two sides. There are no hydrogen bonds between unlike species, so NH3 and H2O are hindered too much. In 5678 of our rev-vdW-DF2 calculations of a fragment or a saddle in a layer of another, made after this rule was chosen, the mean rise was 0.52 eV, and 0.80 eV by this rule, whose mean error was 0.50 eV (77% of the rises' mean size). 40% of those layers were of O, CO, Cl or F, and 75% on pure metals. A full layer can jam, since a step's products need their whole size in it, which can give a false lack of growth. Growth can be very sensitive to those sizes: making one residue 7% smaller cut one cycle's a hundredfold, and giving fragments that differ only in H their own sizes, in place of one, moved some onsets by over 200 K, in several functionals alike. The model also assumes that H crowds only H, that bare metal atoms crowd only each other, that a co-reactant's own O, N, halogen, Si, B, Al or Zn species crowd only each other (but for O beside a halide or oxide precursor), and that all the rest crowd each other. In DFT's layers those groups do crowd each other. The assumption stands in for a real layer's defects and for reactions on top of it, so the groups' amounts can add up to more than a real face holds. One further run has a single group. Where a layer was calculated in two cells, and its lone fragment binds more strongly in the wider one than in the narrower, that gain is left out, as is any smaller repulsion."}, "checks_against_measurements": ["This model missed our pass mark against published processes (70% of each outcome right, and temperatures within 50 K, better than guessing their median and 75% in order). So did an earlier version, whose cases guided its changes. It ran at its own doses, on flat faces, and is fitted to no case, but wasn't built blind to any. Growth counted, self-limited or not, at any temperature that the paper tried, unless one foreign solid stayed favoured. The figures are rev-vdW-DF2's. Its new cases are too few for a pass. Of 6 processes that grew the metal, it grew it in 3, but all of those are just old cases with one more dose. In 6 that grew an oxide or a nitride, it grew no metal, but nothing else either. For 7 precursors, its temperatures of decomposition were a mean 219 K from the published ones (42% of the absolute temperature; +162 K with its sign), or 120 K (23%; +40 K) if their carbon can become graphite, against 85 K for guessing their median. Many of the published ones are only upper bounds, and one is disputed. On the old cases, which are no test of the changes, it grew the metal in 19 of the 24 that did (RPBE in 4, and rev-vdW-DF2 in 2 if every adsorbate crowds every other), and wrongly in 3 of the 11 that didn't. It was off by 78 K (16%; +58 K) in 18 lowest reported temperatures of growth, against 47 K for guessing, and by 267 K (50%; +255 K) in 8 of decomposition, or 126 K (24%; +37 K) with graphite, against 86 K. Temperatures outside 50 to 650 °C count as those ends, and without graphite 9 of the 15 precursors didn't decompose below 650 °C. Most of the processes that grew the metal burn the ligands of Ru, Rh or Ir, and none confirms the model's growth from a chloride, or of a silicide or an aluminide.", "Against the tabulated enthalpies of 26 whole reactions of 12 precursors (halides, carbonyls and RuO₄), for each molecule of precursor, the mean absolute error was 1.57 eV (47% of the mean size) in rev-vdW-DF2, 1.59 (47%) in r²SCAN+rVV10, 1.94 (57%) in optB88-vdW and 1.76 (52%) in RPBE. Every one was too far uphill in every method, so the methods' spread doesn't show this error. VASP repeated three of them in all but RPBE, and was a further 0.05 to 0.36 eV uphill (2% to 13% of the error). In rev-vdW-DF2, 93 differences between them of over 0.3 eV (5.1 on average) were 15% off, and 95% had the right sign. So rev-vdW-DF2 missed our pass mark (0.5 eV and 15%). For 3 that burn two precursors' ligands, the mean absolute error was 5.53 eV (8.9% of the mean size) in rev-vdW-DF2, 4.46 (7.1%) in r²SCAN+rVV10, 5.67 (9.1%) in optB88-vdW and 4.88 (7.8%) in RPBE. So rev-vdW-DF2 missed our pass mark (the same).", "Against 15 barriers of small molecules on Ru, Rh, Ir and NiAl, derived from measurements (three are those of functionals that match molecular beams, one of them RPBE), the mean absolute error was 0.41 eV (46% of the mean size) in rev-vdW-DF2, 0.50 (55%) in r²SCAN+rVV10, 0.35 (39%) in optB88-vdW and 0.16 (18%) in RPBE. On average rev-vdW-DF2 put the 7 from the gas 0.56 eV (77%) too low, the 5 splittings on the surface 0.29 eV (31%) too low and the 3 recombinations 0.28 eV (22%) too high. In rev-vdW-DF2, 29 differences between them of over 0.2 eV (0.87 on average) were 58% off, and 86% had the right sign. So rev-vdW-DF2 missed our pass mark (0.2 eV and 25%, with differences under 50% off and 85% right in sign). RPBE met it. Trends between faces are barely tested. No measured case had a halogen, a precursor or a large ligand, or was on Mo or a silicide.", "Against 9 binding energies of H, O and small molecules on Ru, Rh and Ir, derived from measurements, the mean absolute error was 0.33 eV (29% of the mean size) in rev-vdW-DF2, 0.49 (43%) in r²SCAN+rVV10, 0.33 (29%) in optB88-vdW and 0.29 (25%) in RPBE. In rev-vdW-DF2, all of them were too strong. RPBE's error is mostly that of NH₃ and two alkanes, which it binds too weakly or not at all. In rev-vdW-DF2, 7 differences between them of over 0.2 eV (0.61 on average) were 25% off, and 100% had the right sign. So rev-vdW-DF2 missed our pass mark (0.2 eV and 25%, with differences under 50% off and 85% right in sign). Trends between faces are barely tested. No measured case had a halogen, a precursor or a large ligand, or was on Mo or a compound."], "this_network": {"fragments": 64, "steps": {"with a saddle": 88, "with no saddle on their lowest proposed path": 3, "with an estimated top": 3, "dropped, since a fragment of theirs falls apart by itself": 1}, "layers": 12}, "how_steps_are_given": "Each functional's list is the reaction energy and the barrier (electronic, in eV), and log10 of the rate constant per second at 200, 300 and 400 °C. All are for the bare face, and count from reactants that lie apart, so crowding changes them. A rate is the constant times each reactant's coverage, and a landing's is for one site at its dose's pressure. The bonds and the prefactor are rev-vdW-DF2's, and the prefactor goes with the electronic barrier at 300 °C. The lists of fastest steps rank only scissions, chosen transfers and desorption, and not additions or most other reverse steps, which may be faster.", "cycle": {"simulation": "rev-vdW-DF2's at 300 °C", "outcome": "self-limited growth", "its last cycle's balance for each Rh atom, to two figures, without traces but with side reactions, which an endless supply of gas can make huge": "Rh(CH2CHCH2)3(g) + 1.9 Al(CH3)2Cl(g) → 0.98 RhAl(s) + 0.51 AlCl3(g) + 0.34 AlCl(g) + 2.4 CH3CHCH2(g) + 0.93 C2H4(g) + 1.8 C2H2(g) + 2.2 H2(g)", "doubt": "For its gases to leave at 300 °C, the model's crowding has to weaken their binding: AlCl's by at least 1.0 eV. On a real face they may stay, or react in another way.", "route": "One closed route along that cycle's net flows, for one unit of RhAl. Others run beside it, so its net reaction needn't be the balance. On balance this route takes up no H2.", "net": {"reaction": "Rh(CH2CHCH2)3(g) + 3/2 Al(CH3)2Cl(g) → RhAl(s) + 1/2 AlCl3(g) + 3 CH3CHCH2(g) + 3/2 C2H2(g) + 3/2 H2(g)", "electronic energy, and free energy at 200, 300 and 400 °C with each gas at 1 bar, in eV": {"rev-vdW-DF2": [0.95, -2.04, -2.58, -3.12], "r²SCAN+rVV10": [1.17, -1.82, -2.37, -2.91], "optB88-vdW": [1.0, -1.99, -2.54, -3.08], "RPBE": [0.47, -2.52, -3.07, -3.61]}, "agreement": "The functionals agree on the sign at 300 °C, where they differ by up to 0.70 eV, or 27% of its mean size.", "by_other_methods": {"about": "Enthalpy at 298 K, partly from measurement. The gases and the solid's free atoms are in each method, in Gaussians, with rev-vdW-DF2's vibrations. The atoms condense by their elements' measured enthalpies of sublimation (CRC Handbook, 2000), and a compound forms from its elements in rev-vdW-DF2. It has no spin–orbit coupling, whose lowering of a heavy atom would put deposition further downhill. No rate or simulation uses it. Against the tabulated enthalpies of 12 reductions of gaseous halides and oxides by H₂, the mean absolute error was 0.46 eV (20% of the mean size) in ωB97M-V, 0.55 (23%) in ωB97M(2) and 0.35 (15%) in CCSD(T). So ωB97M-V missed our pass mark (0.5 eV and 15%). On the 26 reactions by which the slabs' methods were checked, the mean absolute error was 0.72 eV (21% of the mean size) in ωB97M-V, 0.85 (25%) in ωB97M(2) and 0.32 (9.4%) in CCSD(T). On the 3 that burn ligands, the mean absolute error was 1.68 eV (2.7% of the mean size) in ωB97M-V, 1.68 (2.7%) in ωB97M(2) and 0.32 (2.1%) in CCSD(T) (on the 1 that gave a value). No scored case had Rh or Ir.", "enthalpy_at_25_°C_eV": {"CCSD(T)": 0.35, "ωB97M-V": 0.1, "ωB97M(2)": 0.77}}}, "doses": [{"dose": "Rh(CH2CHCH2)3", "sum": "Rh(CH2CHCH2)3(g) + Al* → RhAl(s) + 3 CH2CCH* + 3 H2(g)", "steps": [{"step": "Rh(CH2CHCH2)3(g) → Rh(CH2CHCH2)3*", "rev-vdW-DF2": [-0.8, 0.0, 3.7, 3.7, 3.7], "r²SCAN+rVV10": [-1.04, 0.0, 3.7, 3.7, 3.7], "optB88-vdW": [-0.82, 0.0, 3.7, 3.7, 3.7], "RPBE": [0.41, 0.41, -5.4, -4.5, -3.8]}, {"step": "Rh(CH2CHCH2)3* → Rh(CH2CHCH2)2(CH2CHCH)* + H*", "rev-vdW-DF2": [-1.66, 0.57, 8.0, 8.9, 9.5], "r²SCAN+rVV10": [-1.82, 0.59, 7.7, 8.6, 9.3], "optB88-vdW": [-1.44, 0.61, 7.6, 8.5, 9.2], "RPBE": [-0.46, 0.71, 6.4, 7.6, 8.4], "bonds_at_the_saddle": "C–H 1.62 Å", "log10_prefactor": 13.9}, {"step": "Rh(CH2CHCH2)2(CH2CHCH)* → Rh(CH2CHCH2)2* + CH2CHCH*", "rev-vdW-DF2": [-0.23, 0.5, 9.0, 9.9, 10.5], "r²SCAN+rVV10": [-0.38, 0.36, 10.5, 11.1, 11.6], "optB88-vdW": [-0.2, 0.48, 9.3, 10.1, 10.7], "RPBE": [-0.38, 0.4, 10.2, 10.9, 11.3], "bonds_at_the_saddle": "Rh–C 2.98 Å", "log10_prefactor": 14.3}, {"step": "Rh(CH2CHCH2)2* → Rh(CH2CHCH2)(CH2CHCH)* + H*", "rev-vdW-DF2": [-0.48, 0.44, 9.4, 10.1, 10.6], "r²SCAN+rVV10": [-0.5, 0.44, 9.3, 10.0, 10.5], "optB88-vdW": [-0.47, 0.46, 9.1, 9.8, 10.3], "RPBE": [-0.55, 0.36, 10.1, 10.7, 11.1], "bonds_at_the_saddle": "C–H 1.56 Å", "log10_prefactor": 13.9}, {"step": "Rh(CH2CHCH2)(CH2CHCH)* → Rh(CH2CHCH2)* + CH2CHCH*", "note": "Its lowest proposed path had no saddle. Any further barrier is the height of a pose on that path over the lowest one.", "rev-vdW-DF2": [1.11, 1.5, 3.5, 5.0], "r²SCAN+rVV10": [1.1, 1.12, 1.7, 3.7, 5.2], "optB88-vdW": [1.07, 1.11, 1.9, 3.8, 5.2], "RPBE": [0.91, 1.01, 2.9, 4.7, 6.0], "log10_prefactor": 13.6}, {"step": "Rh(CH2CHCH2)* → Rh(CH2CHCH)* + H*", "rev-vdW-DF2": [0.13, 0.71, 6.4, 7.5, 8.2], "r²SCAN+rVV10": [0.11, 0.67, 6.8, 7.8, 8.5], "optB88-vdW": [0.28, 0.87, 4.7, 6.1, 7.0], "RPBE": [0.54, 1.02, 3.1, 4.7, 5.8], "bonds_at_the_saddle": "C–H 1.68 Å", "log10_prefactor": 13.7}, {"step": "Rh(CH2CHCH)* → Rh* + CH2CHCH*", "rev-vdW-DF2": [0.7, 0.94, 3.5, 5.2, 6.5], "r²SCAN+rVV10": [0.66, 0.96, 3.3, 5.1, 6.3], "optB88-vdW": [0.64, 0.87, 4.3, 5.9, 7.0], "RPBE": [0.62, 0.9, 4.0, 5.6, 6.8], "bonds_at_the_saddle": "Rh–C 2.92 Å", "log10_prefactor": 13.5}, {"step": "CH2CHCH* → CH2CCH* + H*", "times": "3", "rev-vdW-DF2": [-0.43, 0.82, 5.6, 6.9, 7.9], "r²SCAN+rVV10": [-0.51, 0.85, 5.4, 6.7, 7.6], "optB88-vdW": [-0.33, 0.89, 4.9, 6.3, 7.3], "RPBE": [-0.35, 0.94, 4.4, 5.9, 7.0], "bonds_at_the_saddle": "C–H 1.49 Å", "log10_prefactor": 14.1}, {"step": "2 H* → H2*", "times": "3", "rev-vdW-DF2": [0.47, 0.48, 7.8, 8.9, 9.7], "r²SCAN+rVV10": [0.49, 0.49, 7.6, 8.8, 9.6], "optB88-vdW": [0.45, 0.48, 8.0, 9.1, 9.9], "RPBE": [0.43, 0.45, 8.3, 9.3, 10.0], "bonds_at_the_saddle": "H–H 1.18 Å", "log10_prefactor": 13.2}, {"step": "H2* → H2(g)", "times": "3", "rev-vdW-DF2": [0.52, 0.52, 9.4, 10.3, 10.9], "r²SCAN+rVV10": [0.71, 0.71, 7.3, 8.5, 9.4], "optB88-vdW": [0.41, 0.41, 10.5, 11.2, 11.6], "RPBE": [0.3, 0.3, 11.7, 12.1, 12.5], "log10_prefactor": 14.8}, {"step": "Rh* → Rh(s)", "reaction_energy_eV": {"rev-vdW-DF2": -1.04, "r²SCAN+rVV10": -1.07, "optB88-vdW": -0.93, "RPBE": -0.76}}, {"step": "4/13 Rh(s) + Al* → 1/13 Rh4Al13(s)", "times": "13/4", "reaction_energy_eV": {"rev-vdW-DF2": -0.19, "r²SCAN+rVV10": -0.28, "optB88-vdW": -0.17, "RPBE": -0.42}}, {"step": "1/9 Rh4Al13(s) → 4/9 RhAl(s) + Al*", "times": "9/4", "reaction_energy_eV": {"rev-vdW-DF2": -0.41, "r²SCAN+rVV10": -0.37, "optB88-vdW": -0.43, "RPBE": -0.18}}]}, {"dose": "Al(CH3)2Cl", "sum": "3/2 Al(CH3)2Cl(g) → 1/2 AlCl3(g) + Al* + 3/2 C2H2(g) + 3 H2(g)", "steps": [{"step": "Al(CH3)2Cl(g) → Al(CH3)2Cl*", "times": "3/2", "rev-vdW-DF2": [-1.62, 0.0, 4.7, 4.9, 4.8], "r²SCAN+rVV10": [-1.86, 0.0, 4.0, 4.8, 4.8], "optB88-vdW": [-1.57, 0.0, 4.5, 4.9, 4.8], "RPBE": [-0.56, 0.0, 4.9, 4.1, 3.6]}, {"step": "Al(CH3)2Cl* → Al(CH3)Cl* + CH3*", "times": "3/2", "rev-vdW-DF2": [-0.15, 0.0, 12.8, 12.8, 12.7], "r²SCAN+rVV10": [-0.18, 0.02, 12.6, 12.6, 12.6], "optB88-vdW": [-0.11, 0.01, 12.7, 12.7, 12.7], "RPBE": [-0.16, 0.02, 12.6, 12.6, 12.6], "bonds_at_the_saddle": "Al–C 2.68 Å", "log10_prefactor": 12.8}, {"step": "Al(CH3)Cl* → AlCl* + CH3*", "times": "3/2", "rev-vdW-DF2": [0.04, 0.42, 7.3, 8.1, 8.6], "r²SCAN+rVV10": [-0.09, 0.35, 8.0, 8.7, 9.1], "optB88-vdW": [0.15, 0.5, 6.5, 7.4, 8.0], "RPBE": [0.16, 0.5, 6.4, 7.4, 8.0], "bonds_at_the_saddle": "Al–C 2.56 Å", "log10_prefactor": 11.7}, {"step": "AlCl* → Al* + Cl*", "rev-vdW-DF2": [0.78, 0.94, 2.5, 4.2, 5.4], "r²SCAN+rVV10": [0.82, 1.05, 1.3, 3.3, 4.6], "optB88-vdW": [0.82, 0.96, 2.2, 4.0, 5.3], "RPBE": [1.17, 1.28, -1.1, 1.3, 2.9], "bonds_at_the_saddle": "Al–Cl 2.81 Å", "log10_prefactor": 12.5}, {"step": "AlCl* + Cl* → AlCl2*", "times": "1/2", "rev-vdW-DF2": [0.09, 0.22, 10.5, 10.9, 11.2], "r²SCAN+rVV10": [0.19, 0.27, 9.9, 10.4, 10.8], "optB88-vdW": [0.02, 0.18, 10.9, 11.2, 11.4], "RPBE": [-0.03, 0.18, 10.9, 11.2, 11.5], "bonds_at_the_saddle": "Al–Cl 2.70 Å", "log10_prefactor": 12.8}, {"step": "AlCl2* + Cl* → AlCl3*, with no saddle by assumption", "times": "1/2", "note": "Many starts of AlCl3* fell apart as they relaxed on the learned potential PET-MAD, so the simulation lets it split and rejoin with no saddle, beside any path that has one. DFT didn't test that.", "reaction_energy_eV": {"rev-vdW-DF2": 0.16, "r²SCAN+rVV10": 0.18, "optB88-vdW": 0.12, "RPBE": 0.13}}, {"step": "AlCl3* → AlCl3(g)", "times": "1/2", "rev-vdW-DF2": [1.94, 1.94, -3.5, -0.1, 2.3], "r²SCAN+rVV10": [2.15, 2.15, -5.7, -1.9, 0.7], "optB88-vdW": [1.94, 1.94, -3.5, -0.1, 2.2], "RPBE": [0.94, 0.94, 7.1, 8.6, 9.7], "log10_prefactor": 16.9}, {"step": "CH3* → CH2* + H*", "times": "3", "rev-vdW-DF2": [0.26, 0.64, 7.1, 8.1, 8.9], "r²SCAN+rVV10": [0.29, 0.7, 6.5, 7.6, 8.4], "optB88-vdW": [0.32, 0.71, 6.4, 7.5, 8.4], "RPBE": [0.34, 0.7, 6.5, 7.7, 8.5], "bonds_at_the_saddle": "C–H 1.73 Å", "log10_prefactor": 13.8}, {"step": "CH2* → CH* + H*", "times": "3", "rev-vdW-DF2": [-0.01, 0.64, 7.3, 8.3, 9.0], "r²SCAN+rVV10": [-0.1, 0.7, 6.7, 7.8, 8.6], "optB88-vdW": [-0.03, 0.65, 7.2, 8.2, 9.0], "RPBE": [0.1, 0.74, 6.2, 7.5, 8.3], "bonds_at_the_saddle": "C–H 1.68 Å", "log10_prefactor": 13.9}, {"step": "2 CH* → C2H2*", "times": "3/2", "rev-vdW-DF2": [-1.41, 0.62, 6.2, 7.4, 8.2], "r²SCAN+rVV10": [-1.43, 0.71, 5.2, 6.5, 7.5], "optB88-vdW": [-1.29, 0.72, 5.1, 6.4, 7.4], "RPBE": [-1.54, 0.56, 6.8, 7.9, 8.6], "bonds_at_the_saddle": "C–C 2.29 Å", "log10_prefactor": 12.8}, {"step": "C2H2* → C2H2(g)", "times": "3/2", "rev-vdW-DF2": [2.38, 2.38, -7.7, -3.4, -0.4], "r²SCAN+rVV10": [2.67, 2.67, -10.8, -6.0, -2.6], "optB88-vdW": [2.25, 2.25, -6.3, -2.3, 0.6], "RPBE": [1.7, 1.7, -0.5, 2.5, 4.7], "log10_prefactor": 17.5}, {"step": "2 H* → H2*", "times": "3", "values": "as above"}, {"step": "H2* → H2(g)", "times": "3", "values": "as above"}]}, {"dose": "H2", "sum": "3 CH2CCH* + 9/2 H2(g) → 3 CH3CHCH2(g)", "steps": [{"step": "H2(g) → H2*", "times": "9/2", "rev-vdW-DF2": [-0.52, 0.0, 5.8, 5.7, 5.7], "r²SCAN+rVV10": [-0.71, 0.0, 5.8, 5.7, 5.7], "optB88-vdW": [-0.41, 0.0, 5.8, 5.7, 5.7], "RPBE": [-0.3, 0.0, 5.8, 5.7, 5.7]}, {"step": "H2* → 2 H*", "times": "9/2", "rev-vdW-DF2": [-0.47, 0.01, 13.0, 13.1, 13.1], "r²SCAN+rVV10": [-0.49, 0.0, 13.0, 13.1, 13.1], "optB88-vdW": [-0.45, 0.03, 13.0, 13.1, 13.1], "RPBE": [-0.43, 0.02, 13.0, 13.1, 13.1], "bonds_at_the_saddle": "H–H 1.18 Å", "log10_prefactor": 13.2}, {"step": "CH2CCH* + H* → CH2CHCH*", "times": "3", "rev-vdW-DF2": [0.43, 1.25, -0.3, 2.0, 3.7], "r²SCAN+rVV10": [0.51, 1.36, -1.5, 1.0, 2.8], "optB88-vdW": [0.33, 1.22, 0.0, 2.3, 3.9], "RPBE": [0.35, 1.29, -0.8, 1.6, 3.3], "bonds_at_the_saddle": "C–H 1.49 Å", "log10_prefactor": 13.0}, {"step": "CH2CHCH* + H* → CH2CHCH2*", "times": "3", "rev-vdW-DF2": [-0.54, 0.51, 7.3, 8.3, 9.0], "r²SCAN+rVV10": [-0.45, 0.56, 6.9, 7.9, 8.7], "optB88-vdW": [-0.61, 0.52, 7.3, 8.3, 9.0], "RPBE": [-0.67, 0.51, 7.3, 8.4, 9.1], "bonds_at_the_saddle": "C–H 1.65 Å", "log10_prefactor": 12.8}, {"step": "CH2CHCH2* + H* → CH3CHCH2*", "times": "3", "rev-vdW-DF2": [0.12, 0.78, 4.6, 6.1, 7.2], "r²SCAN+rVV10": [0.17, 0.81, 4.3, 5.9, 7.0], "optB88-vdW": [0.03, 0.81, 4.3, 5.9, 7.0], "RPBE": [-0.07, 0.76, 4.9, 6.3, 7.4], "bonds_at_the_saddle": "C–H 1.55 Å", "log10_prefactor": 13.0}, {"step": "CH3CHCH2* → CH3CHCH2(g)", "times": "3", "rev-vdW-DF2": [1.03, 1.03, 6.9, 8.6, 9.8], "r²SCAN+rVV10": [1.19, 1.19, 5.1, 7.2, 8.6], "optB88-vdW": [0.98, 0.98, 7.4, 9.0, 10.2], "RPBE": [0.2, 0.2, 13.0, 13.1, 13.1], "log10_prefactor": 17.7}]}]}, "competing_reactions": {"fastest_steps_of_each_reactant_and_ligand": {"Rh(CH2CHCH2)3*": [{"step": "Rh(CH2CHCH2)3* → Rh(CH2CHCH2)3(g)", "rev-vdW-DF2": [0.8, 0.8, 9.3, 10.7, 11.6], "r²SCAN+rVV10": [1.04, 1.04, 6.7, 8.6, 9.8], "optB88-vdW": [0.82, 0.82, 9.2, 10.6, 11.5], "RPBE": [-0.41, 0.0, 13.0, 13.1, 13.1], "log10_prefactor": 17.7}, {"step": "Rh(CH2CHCH2)3* → Rh(CH2CHCH2)2(CH2CHCH)* + H*", "values": "as above"}, {"step": "Rh(CH2CHCH2)3* → Rh(CH2CHCH2)2* + CH2CHCH2*", "note": "Its top isn't a converged saddle, but is held where a learned potential's was.", "rev-vdW-DF2": [-2.44, 0.78, 5.4, 6.7, 7.6], "r²SCAN+rVV10": [-2.65, 0.84, 4.7, 6.2, 7.2], "optB88-vdW": [-2.25, 0.78, 5.4, 6.7, 7.7], "RPBE": [-1.52, 0.87, 4.4, 5.9, 7.0], "log10_prefactor": 13.6}], "Al(CH3)2Cl*": [{"step": "Al(CH3)2Cl* → Al(CH3)Cl* + CH3*", "values": "as above"}, {"step": "Al(CH3)2Cl* → Al(CH3)2* + Cl*", "rev-vdW-DF2": [0.08, 0.09, 12.0, 12.2, 12.3], "r²SCAN+rVV10": [-0.01, 0.03, 12.7, 12.7, 12.8], "optB88-vdW": [0.14, 0.14, 11.7, 11.9, 12.1], "RPBE": [0.13, 0.14, 11.5, 11.7, 11.9], "bonds_at_the_saddle": "Al–Cl 2.86 Å", "log10_prefactor": 13.0}, {"step": "Al(CH3)2Cl* → Al(CH3)2Cl(g)", "rev-vdW-DF2": [1.62, 1.62, 1.6, 4.5, 6.4], "r²SCAN+rVV10": [1.86, 1.86, -0.9, 2.4, 4.7], "optB88-vdW": [1.57, 1.57, 2.2, 5.0, 6.8], "RPBE": [0.56, 0.56, 13.0, 13.1, 13.1], "log10_prefactor": 18.7}], "H2*": [{"step": "H2* → 2 H*", "values": "as above"}, {"step": "H2* → H2(g)", "values": "as above"}], "CH2CHCH2*": [{"step": "CH2CHCH2* → CH2CHCH* + H*", "rev-vdW-DF2": [0.54, 1.05, 3.1, 4.8, 6.0], "r²SCAN+rVV10": [0.45, 1.0, 3.7, 5.3, 6.4], "optB88-vdW": [0.61, 1.13, 2.3, 4.1, 5.4], "RPBE": [0.67, 1.18, 1.8, 3.7, 5.1], "bonds_at_the_saddle": "C–H 1.65 Å", "log10_prefactor": 14.1}], "CH3*": [{"step": "CH3* → CH2* + H*", "values": "as above"}, {"step": "CH3* → CH3(g)", "rev-vdW-DF2": [1.93, 1.93, -3.2, 0.2, 2.5], "r²SCAN+rVV10": [1.9, 1.9, -2.9, 0.4, 2.7], "optB88-vdW": [1.83, 1.83, -2.2, 1.0, 3.3], "RPBE": [1.36, 1.36, 2.9, 5.2, 6.8], "log10_prefactor": 17.1}]}, "the_precursor_alone": {"about": "One dose and purge of the precursor on the clean face at 400 °C, in rev-vdW-DF2's simulation.", "gases_given_off_less_taken_up_per_nm2": {"H2(g)": 6.4, "Rh(CH2CHCH2)3(g)": -0.98, "C2H2(g)": 0.15}, "left_on_each_nm2": {"C2*": 3.5, "CH2CCH*": 0.52, "Rh*": 0.42}, "one_of_its_routes": "Rh(CH2CHCH2)3(g) → Rh(s) + 3 CH2CCH* + 3 H2(g)", "steps": [{"step": "Rh(CH2CHCH2)3(g) → Rh(CH2CHCH2)3*", "values": "as above"}, {"step": "Rh(CH2CHCH2)3* → Rh(CH2CHCH2)2(CH2CHCH)* + H*", "values": "as above"}, {"step": "Rh(CH2CHCH2)2(CH2CHCH)* → Rh(CH2CHCH2)2* + CH2CHCH*", "values": "as above"}, {"step": "Rh(CH2CHCH2)2* → Rh(CH2CHCH2)(CH2CHCH)* + H*", "values": "as above"}, {"step": "Rh(CH2CHCH2)(CH2CHCH)* → Rh(CH2CHCH2)* + CH2CHCH*", "values": "as above"}, {"step": "Rh(CH2CHCH2)* → Rh(CH2CHCH)* + H*", "values": "as above"}, {"step": "Rh(CH2CHCH)* → Rh* + CH2CHCH*", "values": "as above"}, {"step": "CH2CHCH* → CH2CCH* + H*", "times": "3", "values": "as above"}, {"step": "2 H* → H2*", "times": "3", "values": "as above"}, {"step": "H2* → H2(g)", "times": "3", "values": "as above"}, {"step": "Rh* → Rh(s)", "values": "as above"}]}, "by_thermodynamics": {"about": "Each reactant's most favourable overall reaction by itself or with the film, whatever its rate, among the calculated solids and this network's gases, by rev-vdW-DF2's free energy at 300 °C.", "Rh(CH2CHCH2)3": {"reaction": "Rh(CH2CHCH2)3(g) → Rh(s) + 21/4 C(s) + 15/4 CH4(g)", "electronic energy, and free energy at 200, 300 and 400 °C with each gas at 1 bar, in eV": {"rev-vdW-DF2": [-5.27, -6.95, -7.27, -7.58], "r²SCAN+rVV10": [-5.4, -7.09, -7.41, -7.71], "optB88-vdW": [-5.31, -6.99, -7.31, -7.62], "RPBE": [-4.77, -6.46, -6.78, -7.08]}, "agreement": "The functionals agree on the sign at 300 °C, where they differ by up to 0.63 eV, or 9% of its mean size."}, "Al(CH3)2Cl": {"reaction": "Al(CH3)2Cl(g) → 1/6 Al4C3(s) + 1/3 AlCl3(s) + 3/2 CH4(g)", "electronic energy, and free energy at 200, 300 and 400 °C with each gas at 1 bar, in eV": {"rev-vdW-DF2": [-1.28, -1.12, -1.09, -1.06], "r²SCAN+rVV10": [-1.42, -1.27, -1.24, -1.2], "optB88-vdW": [-1.3, -1.15, -1.12, -1.08], "RPBE": [-0.7, -0.54, -0.51, -0.48]}, "agreement": "The functionals agree on the sign at 300 °C, where they differ by up to 0.73 eV, or 74% of its mean size."}, "H2": "none"}, "decomposition_in_the_gas": {"method": "Single points in Gaussian bases in our DFT code, on PBE0-D3(BJ) structures, for the single steps that a search with the learned potential OrbMol-v2 found likeliest. Saddles have transition-state theory's rates, and bonds that break without one a ceiling, from rejoining at every collision. The rates are for 10 Pa of the vapour in 100 Pa of N2, and are forward ones alone, so less is lost where the products rejoin. Surfaces, chains and routes of several steps aren't counted, and can be far faster. Against 5 measured rates of silanes' and aluminium alkyls' eliminations at high pressure, the rates were off by a mean factor of 18.1 in ωB97M-V, 19.8 in PBE0-D3(BJ) and 86.0 in r²SCAN-D4. As free-energy barriers, in ωB97M-V, 8 differences between them of over 0.2 eV (0.68 on average) were 29% off, and 100% had the right sign. So ωB97M-V missed our pass mark (tenfold, with differences under 50% off and 85% right in sign). No transition metal's rate was checked, nor the slowing at low pressure. These rates aren't in the simulation.", "Rh(CH2CHCH2)3": {"fastest_at_400_°C": "Rh(CH2CHCH2)3 → Rh(CH2CHCH2)2 + CH2CHCH2", "doubts": ["Some of these results are doubtful; see the notes after them."], "log10 of a ceiling on the calculated channels' forward rate per second at 200, 300 and 400 °C": {"ωB97M-V": [-1.8, 1.6, 3.9], "PBE0-D3(BJ)": [-2.3, 1.6, 4.2], "r²SCAN-D4": [-3.0, 1.0, 3.7], "ωB97M(2)": [-7.4, -2.7, 0.6], "CCSD(T)": [-5.3, -1.0, 2.1]}, "notes_on_the_results": {"doubts": ["The total lacks Rh(CH2CHCH2)3 → RhH(CH2CHCH2)2 + CH2CCH2, which has no rate but may be faster.", "ωB97M-V's energy of Rh(CH2CHCH2)3 → Rh(CH2CHCH2)2 + CH2CHCH2 is 34 kJ/mol below CCSD(T)'s 261 (both electronic), so the main value is unsure.", "The energy of Rh(CH2CHCH2)3 → Rh(CH2CHCH2)2 + CH2CHCH2 by ωB97M(2) lies 51 kJ/mol outside the other functionals' 221 to 227 (all electronic). Either side may be wrong."]}}, "Al(CH3)2Cl": {"fastest_at_400_°C": "Al(CH3)2Cl → Al(CH3)Cl + CH3", "doubts": ["Some of these results are doubtful; see the notes after them."], "log10 of a ceiling on the calculated channels' forward rate per second at 200, 300 and 400 °C": {"ωB97M-V": [-21.8, -14.8, -9.9], "PBE0-D3(BJ)": [-19.4, -12.7, -8.2], "r²SCAN-D4": [-18.0, -11.5, -7.2], "ωB97M(2)": [-21.3, -14.4, -9.6], "CCSD(T)": [-20.6, -13.8, -9.1]}, "notes_on_the_results": {"doubts": ["The splitting of Al2(CH3)4Cl2 isn't counted as decomposition. In ωB97M-V, 0.942% of the formula units in 10 Pa are single Al(CH3)2Cl at 100 °C, and 100% at 400 °C. The total lacks their reactions with each other, and the oligomers' own channels."]}}, "H2": {"fastest_at_400_°C": "H2 → 2 H", "log10 of a ceiling on the calculated channels' forward rate per second at 200, 300 and 400 °C": {"ωB97M-V": [-39.8, -31.6, -25.8], "PBE0-D3(BJ)": [-38.0, -30.1, -24.5], "r²SCAN-D4": [-39.4, -31.3, -25.6], "ωB97M(2)": [-39.8, -31.6, -25.8], "CCSD(T)": [-40.2, -31.9, -26.1]}}}}, "simulated_growth": {"about": "Simulated every 25 °C. Growth is the metal's atoms a nm² in the last cycle, and counts from 0.15. It's unlimited, as in chemical vapour deposition, if it's over 30 or if a dose of the precursor by itself still deposits over a quarter as much after 200 to 1,900 s of it, on the shared steps, which lack any traps or routes that this cycle's add. That deposit may then still be changing, by tenfold or more. What one reactant deposits otherwise is named at about that share, and etching is a net loss of the metal. Such rates assume an endless supply of gas. Self-limited growth needn't be saturated, since the cycle may clear the residues that stop a reactant by itself. A window is where growth is self-limited, the metal's share of the deposit is within 9 at.% of the film's, the precursor doesn't go on depositing with its residues, and no foreign solid is named. One is named only if it's favoured at the end of every dose (in unlimited growth, of the precursor's), among the elements and the incomplete set of compounds, nearly all binary, that were calculated. The face also has to hold over one atom a nm² of each of its foreign elements, even if only in whole ligands, so a solid may be favoured within a window too. Of several, the one that gains most for each of its atoms is named, though another may be more stable. Where the cycles swing, and no solid passes that test in all of them, one that passes it in over half of them is named. All four functionals put every checked deposition from a halide, a carbonyl or RuO4 too far uphill, by about half of its enthalpy's mean size, so a lack of growth, or etching, may be false even where they agree.", "doubt": "The precursor's carbon has no sink in the model's main runs, so any that stays shuts the face, and limits the growth by assumption. A lack of deposition by the precursor alone, or a window's upper end, is therefore no sign that it's stable. In the other limit, if its carbon can also become graphite with no barrier, which may be too easy, the precursor alone first goes on depositing at 325 °C in rev-vdW-DF2. Only bare C atoms and chains become graphite, so any other fragments can jam the face, and delay that by over 100 K.", "rev-vdW-DF2": {"outcomes": {"50 to 100 °C": "no growth of RhAl", "125 °C": "self-limited growth", "150 to 200 °C": "self-limited growth, with solid C favoured", "225 to 375 °C": "self-limited growth", "400 to 650 °C": "self-limited growth, off the film's composition"}, "°C": [100, 150, 200, 250, 300, 350, 400], "Rh in a cycle": [0.045, 1.3, 1.6, 1.3, 1.2, 1.1, 0.98], "Al in a cycle": [0.045, 1.3, 1.6, 1.3, 1.2, 1.2, 1.5], "Rh from the precursor alone, with no sink for its carbon": [0, 0, 0, 0, 0, 0, 0], "Rh from the precursor alone, if its residues can form solids, and its carbon graphite, with no barrier": [0, 0, 0, 0, 0.087, 2.4, 26], "still_changing_in_the_last_cycle": "100 °C", "earlier_cycles_that_did_grow_where_the_last_doesn't,_if_ten_or_more": {"100 °C": 10}, "C left in broken ligands by its first dose": [7.3, 7.8, 9.5, 11, 11, 9.7, 8.5], "at_100_°C_where_the_cycles_give_no_growth": {"left_on_each_nm2": {"AlCl*": 7.3, "Al*": 2.9, "CH2CCH*": 2.4, "Rh(CH2CHCH2)(CH2CHCH)*": 0.75}, "most_limiting_step": "None was confirmed. Making Rh(CH2CHCH2)2* → Rh(CH2CHCH2)* + CH2CHCH2* ten times faster both ways raises the growth a few cycles later from 0.044 to 0.15, the most of 24 tried that pile up no residue, but that gain fades. Over the last 20 of 200 more cycles the mean growth is 0.062 with that haste, and 0.042 without. No other step was followed so long."}}, "r²SCAN+rVV10": {"outcomes": {"50 to 75 °C": "no growth of RhAl", "100 to 450 °C": "self-limited growth", "475 to 650 °C": "self-limited growth, off the film's composition"}, "°C": [100, 150, 200, 250, 300, 350, 400], "Rh in a cycle": [0.16, 0.73, 1.9, 1.8, 1.5, 1.4, 1.3], "Al in a cycle": [0.16, 0.73, 1.9, 1.8, 1.5, 1.4, 1.4], "Rh from the precursor alone, with no sink for its carbon": [0, 0, 0, 0, 0, 0, 0], "Rh from the precursor alone, if its residues can form solids, and its carbon graphite, with no barrier": [0, 0, 0, 0, 0, 0, 1.3], "still_changing_in_the_last_cycle": "100 to 125 °C", "where_the_layer_swings_from_cycle_to_cycle_so_that_the_last_ones'_mean_is_given": "225 and 275 °C", "C left in broken ligands by its first dose": [7.3, 7.4, 7.6, 8.2, 10, 12, 11], "at_75_°C_where_the_cycles_give_no_growth": {"left_on_each_nm2": {"H*": 5.2, "AlCl*": 4.8, "Al(CH3)*": 2.3, "Al*": 2.2}, "most_limiting_step": "Rh(CH2CHCH2)2* → Rh(CH2CHCH2)* + CH2CHCH2*, in the dose and purge of H2. Its barrier on the bare face is 0.77 eV. Made ten times faster both ways, it raises the growth a few cycles later from 0.015 to 0.056, the most of 16 tried that pile up no residue. Over the last 20 of 200 more cycles the mean growth is 0.053 with that haste, and 0.016 without."}}, "optB88-vdW": {"outcomes": {"50 to 100 °C": "no growth of RhAl", "125 °C": "self-limited growth", "150 to 225 °C": "self-limited growth, with solid C favoured", "250 to 375 °C": "self-limited growth", "400 to 425 °C": "self-limited growth, off the film's composition", "450 to 600 °C": "self-limited growth", "625 to 650 °C": "self-limited growth, off the film's composition"}, "°C": [100, 150, 200, 250, 300, 350, 400], "Rh in a cycle": [0.046, 0.88, 1.5, 1.2, 1.1, 0.98, 0.93], "Al in a cycle": [0.046, 0.88, 1.5, 1.3, 1.1, 1.1, 1.4], "Rh from the precursor alone, with no sink for its carbon": [0, 0, 0, 0, 0, 0, 0], "Rh from the precursor alone, if its residues can form solids, and its carbon graphite, with no barrier": [0, 0, 0, 0, 0.39, 9.0, 45], "earlier_cycles_that_did_grow_where_the_last_doesn't,_if_ten_or_more": {"75 °C": 18, "100 °C": 10}, "C left in broken ligands by its first dose": [6.6, 8.2, 9.3, 11, 9.4, 8.7, 8.1], "at_100_°C_where_the_cycles_give_no_growth": {"left_on_each_nm2": {"AlCl*": 7.1, "Al*": 3.6, "CH2CCH*": 3.5, "Al(CH3)*": 0.082}}}, "RPBE": {"outcomes": {"50 to 150 °C": "no growth of RhAl", "175 to 200 °C": "no growth of RhAl, with solid C favoured", "225 to 275 °C": "no growth of RhAl", "300 °C": "no growth of RhAl, with solid C favoured", "325 to 425 °C": "no growth of RhAl", "450 to 475 °C": "no growth of RhAl, with solid C favoured", "500 to 650 °C": "no growth of RhAl"}, "°C": [100, 150, 200, 250, 300, 350, 400], "Rh in a cycle": [0, 0, 0, 0, 0, 0, 0], "Al in a cycle": [0, 0.014, 0.015, 0.074, 0, 0.045, 0.026], "Rh from the precursor alone, with no sink for its carbon": [0, 0, 0, 0, 0, 0, 0], "Rh from the precursor alone, if its residues can form solids, and its carbon graphite, with no barrier": [0, 0, 0, 0, 0, 0, 0], "still_changing_in_the_last_cycle": "175 to 225, 275, 325 to 350 and 450 °C", "C left in broken ligands by its first dose": [0, 0, 0, 0, 0, 0, 0], "at_400_°C_where_the_cycles_give_no_growth": {"left_on_each_nm2": {"Al*": 10, "AlCl*": 2.4, "Al(CH3)*": 0.9}, "most_limiting_step": "None was confirmed. Making CH3* → CH2* + H* ten times faster both ways raises the growth a few cycles later from 5.2e-08 to 8.9e-08, the most of 4 tried that pile up no residue, but that gain fades. Over the last 20 of 200 more cycles the mean growth is 2.5e-08 with that haste, and 7.4e-08 without. No other step was followed so long."}}, "rev-vdW-DF2, if every adsorbate crowds every other": {"50 to 150 °C": "no growth of RhAl", "175 to 250 °C": "self-limited growth, off the film's composition", "275 to 300 °C": "self-limited growth", "325 to 350 °C": "no growth of RhAl, with solid C favoured", "375 to 550 °C": "self-limited growth", "575 to 625 °C": "no growth of RhAl", "650 °C": "no growth of RhAl; a dose converts or removes nearly all of the main solid within reach, so the amounts may depend on that assumed depth"}, "rev-vdW-DF2, if a metal atom can join or leave the film with one halogen, as at a kink": {"50 to 100 °C": "no growth of RhAl", "125 °C": "self-limited growth", "150 to 200 °C": "self-limited growth, with solid C favoured", "225 to 375 °C": "self-limited growth", "400 to 650 °C": "self-limited growth, off the film's composition"}}, "one_simulated_cycle": {"about": "Cycle 9 of rev-vdW-DF2's simulation at 300 °C, on each nm². Only the largest amounts are given.", "doses": [{"dose": "Rh(CH2CHCH2)3", "gases_given_off_less_taken_up": {"H2(g)": 4.5, "Rh(CH2CHCH2)3(g)": -1.2, "CH3CHCH2(g)": 0.025}, "left_after_its_purge": {"AlCl*": 6.9, "Al*": 3.6, "CH2CCH*": 2.9, "C2*": 0.98}, "change_in_solids": {"RhAl(s)": 1.3, "Rh2Al5(s)": -0.03}}, {"dose": "Al(CH3)2Cl", "gases_given_off_less_taken_up": {"H2(g)": 4.6, "Al(CH3)2Cl(g)": -2.2, "C2H2(g)": 2.1, "AlCl3(g)": 0.59, "AlCl(g)": 0.4, "Al(CH3)Cl2(g)": 0.022, "CH4(g)": 0.0086}, "left_after_its_purge": {"AlCl*": 6.9, "Al*": 4.6, "CH2CCH*": 2.9, "C2*": 1.1}, "change_in_solids": {"RhAl(s)": -0.11, "Rh2Al5(s)": 0.036}}, {"dose": "H2", "gases_given_off_less_taken_up": {"H2(g)": -6.5, "CH3CHCH2(g)": 2.9, "C2H4(g)": 1.1}, "left_after_its_purge": {"AlCl*": 6.9, "Al*": 4.6}, "change_in_solids": {}}]}, "simulated_window_up_to_400_°C": {"r²SCAN+rVV10": "100 to 400 °C", "optB88-vdW": "125 and 250 to 375 °C", "RPBE": "none", "rev-vdW-DF2, if every adsorbate crowds every other": "275 to 300 and 375 to 400 °C", "rev-vdW-DF2, if a metal atom can join or leave the film with one halogen, as at a kink": "125 and 225 to 375 °C", "what the precursor's own deposition leaves of each window if its carbon can also become graphite with no barrier": {"r²SCAN+rVV10": "100 to 375 °C", "optB88-vdW": "125 and 250 to 275 °C"}, "caveat": "Within rev-vdW-DF2's window, a long dose of the precursor by itself favours solid C. It might go on decomposing on that solid, which the model can't show, so a real window may end far lower.", "solids_within_a_cycle": "At 300 °C rev-vdW-DF2 favours solid C after Rh(CH2CHCH2)3, by 1.25 eV an atom; and C after Al(CH3)2Cl, by 1.53 eV an atom. The model keeps such atoms on top, for another dose to remove, so a real film may be less pure, or that solid.", "self-limited growth, without the window's other conditions": {"r²SCAN+rVV10": "100 to 400 °C", "optB88-vdW": "125 to 400 °C", "RPBE": "none"}}}